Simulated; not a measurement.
{"property": "charge levels of a point defect", "host": "zinc-blende CdTe", "formula": "CdTe", "space_group": "F-43m", "defect": "Ga on a site of Cd", "symbol": "Ga_Cd", "method": "The defects' values and the gaps are calculated by DFT, and not measured. The main ones are the hybrid HSE06's, with r²SCAN's beside them where those were obtained. The program is the DFT code, a plane-wave PAW code, at 420 eV, with one mean-value k-point in each supercell. In every functional the cell is held at r²SCAN's lattice, and the host's sites and the distances between them are r²SCAN's. At each charge r²SCAN relaxed many starts in the small cell (sites, bonds made or broken, spins and random moves), and the best of those in the main cell. HSE06 then relaxed the best few at the charges that might be stable, with further starts where a carrier might settle on one atom. Charged cells have Kumagai and Oba's correction (Phys. Rev. B 89, 195205), by our own code, with the static permittivity. Band edges are the perfect crystal's in the same functional, a hybrid's from a coarse mesh plus r²SCAN's change to a fine one, and they aren't shifted to the measured gap. As a check of the size, r²SCAN's lowest structures were relaxed again in the large cell. There is no spin–orbit coupling, dispersion term or vibrational energy. Each run's spin is collinear and fixed. Open shells with no net spin were tried only on dangling bonds in a covalent crystal, or where some moments had turned over by themselves. Holes on separate anions were mostly tried only with parallel spins, so their net spin is undecided.", "known_error": "Against 60 measured levels of pairs, most of them in Si and none a deep one in an oxide, this method's HSE06 missed by 0.09 eV on average and by at most 0.42, so close levels or spins may be in the wrong order, and 14 of the 60 came out metastable or at or beyond a band's edge. Against 18 measured binding energies HSE06 missed by 0.21 eV on average and by at most 0.74, nearly always binding too strongly. Other functionals' values weren't checked against measurements. Levels in wide-gap oxides and nitrides are probably less sure, since they move with the share of exact exchange. The large cell moved about 95% of r²SCAN's levels and bindings by 0.09 eV or less, though it tends to move a layered host's further. Searching 61 defects again, with three times the random moves, found a lower state in HSE06 for 5 of them, by 0.2 to 0.5 eV, and at 7 of 183 stable charges.", "definitions": "Each charge has the lowest sites, shape and spin that were found for it, so a level may join states on unlike sites. Levels are thermodynamic. Stable charges, structures and unlabelled values are HSE06's. A level at or just beyond an edge is of a localised state, and may lie inside the real gap, above all where HSE06's is too narrow. Another functional's values are for the same charges, from its own valence band, and may lie outside its own gap. They're left out where no such state was obtained in it, or its lowest isn't counted. A state isn't counted if a carrier has over 30% of its weight spread on the far half of the atoms, so shallow, hydrogen-like levels are missing, and such a donor or acceptor shows as charged across the gap. Nor is one in which the host breaks down at an extreme charge, by joining its anions with more holes than the parts bring or by further atoms leaving their sites, though most that have a milder charge's shape do count, as do most pairs with v_O at +2. Such states weren't searched in full. A state's energy is its cell's less the perfect cell's, with its electrons exchanged at the valence band's top and no reservoir for its atoms. Its nearest atoms are in Å from its middle. An atom's moment is the spin in its share of the cell, which can be a neighbour's dangling bond's. A small v is a vacancy.", "notes_with_values_in_HSE06_unless_they_name_another_method": [], "band_gap_eV": {"HSE06": 1.51, "r2SCAN": 1.17}, "stable_charges_in_HSE06": [1], "charge_transition_levels": [], "states": [{"method": "HSE06", "charge": 1, "stable_for_fermi_levels_eV": [0.0, 1.51], "net_spin_μB": 0, "structure": "One Ga lies on a 4-fold site of Cd, with 4 Te at 2.67 Å.", "energy_eV": {"HSE06": 4474.23}, "of_which_Kumagai_Oba_correction_eV": 0.077, "nearest_atoms": ["Ga 0.00 0.00 0.00", "Te 1.54 1.54 1.54", "Te 1.54 -1.54 -1.54", "Te -1.54 -1.54 1.54", "Te -1.54 1.54 -1.54"]}, {"method": "HSE06", "charge": 0, "stable_for_fermi_levels_eV": null, "net_spin_μB": 1, "structure": "One Ga lies on a 4-fold site of Cd, with 4 Te at 2.81 Å. Its largest moments, in μB, are 0.22 on Ga, 0.11 on Te, 0.11 on Te, 0.11 on Te and 0.11 on Te.", "energy_eV": {"HSE06": 4475.937}, "of_which_Kumagai_Oba_correction_eV": 0}, {"method": "HSE06", "charge": -1, "stable_for_fermi_levels_eV": null, "net_spin_μB": 0, "structure": "One Ga lies between the sites, with 3 Te at 2.93 Å and 3 Cd at 3.27 Å. A 4-fold site of Cd is empty, 2.01 Å from the Ga.", "energy_eV": {"HSE06": 4477.634}, "of_which_Kumagai_Oba_correction_eV": 0.114}], "search": {"charges_tried": [-3, -2, -1, 0, 1, 2, 3], "r2SCAN_relaxations_in_the_small_cell": 426, "r2SCAN_relaxations_in_the_main_cell": 22, "HSE06_relaxations": 5}, "host_crystal": {"lattice": "relaxed in r²SCAN", "primitive_cell_Å": ["3.2787 -3.2787 0.0000", "-3.2787 0.0000 -3.2787", "3.2787 3.2787 0.0000"], "atoms_Å": ["Cd 0.0000 0.0000 0.0000", "Te 1.6394 -1.6394 -1.6393"], "static_permittivity_in_r2SCAN_xx_yy_zz": [10.7, 10.7, 10.7], "supercells": {"small": {"atoms": 64, "nearest_image_Å": 13.1}, "main": {"atoms": 216, "nearest_image_Å": 19.7, "matrix": [[-3, -6, -3], [-3, 0, 3], [-3, 0, -3]], "k_point": [0.23, -0.23, -0.25]}, "large": {"atoms": 304, "nearest_image_Å": 24.1}}}, "run_times": ["search of many r²SCAN relaxations, four at a time, in the small cell, 7 runs (64 atoms): 1,668 to 5,075 s each on 16 vCPUs (AMD EPYC).", "r²SCAN relaxation, in the main cell, 23 runs: 7 to 44 s each on one H100.", "HSE06 band edges, in the primitive cell (2 atoms): 16 s on 32 vCPUs (AMD EPYC).", "r²SCAN band edges, in the primitive cell, 2 runs (2 atoms): 8 to 29 s each on 32 vCPUs (AMD EPYC).", "HSE06 relaxation, in the main cell, 6 runs: 29 to 130 s each on one H100.", "r²SCAN relaxation, in the large cell, 4 runs: 12 to 30 s each on one H100."]}